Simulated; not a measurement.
{"material": "amorphous SiO₂/largely crystalline HfO₂ with an oxide layer of 50% Cs and 50% Hg", "family": "dipole layers between amorphous silica and largely crystalline hafnia", "design": {"dopant": "Hg", "codopant": "Cs", "share": 50}, "added_cations_1e14_per_cm2": {"Cs": 3.63, "Hg": 3.63}, "method": "Learned potentials made this structure. NEP89 quenched the two films, and PET-MAD relaxed them, and then, with every mass set to 25 u, melted the middle of the stack at 5000 K, held it at 3200 K for 4.5 ps, cooled it to 1400 K in 9 ps and then to 100 K, and relaxed it. r²SCAN at 500 eV (PAW, Γ point, dipole correction) then relaxed it for up to 12 steps, towards 0.12 eV/Å. Atoms tagged 0 stayed where the potentials put them, and those tagged 2 moved as one body. The undoped stacks' and crystalline oxides' values were calculated beforehand in the DFT code, with the same PAW files. A threshold shift is the vacuum step of a blank, which is the same stack with a layer of HfO₂, less this stack's.", "check_against_measurements": "This method missed its check: for six elements, differences between mean shifts were 0.32 V off, where 0.25 was allowed and predicting no change gives 0.44. That supports a large change's direction, and not its size. The other quantities are unchecked. No measured shift was compared for Cs. No measured shift was compared for Hg.", "limits": "There is no silicon channel, gate metal or fixed charge, and the layer was put at the interface by hand. The potentials have no explicit long-range electrostatics. PET-MAD's energies favour large dipoles more than r²SCAN's do, so it probably exaggerates differences between layers. The slab's free faces can set its gap. The melt's height is fixed by an assumed volume for each oxide, which the added thickness mostly repeats.", "note": "This is one small glass. Its step scatters from glass to glass by 0.6 to 1.2 V, depending on the layer, so only the mean of many is a prediction. A state's shares are as the DFT code divides it among the atoms, and another division would give other shares.", "zero_of_the_shifts": "The blank only adds HfO₂ to HfO₂, which should shift nothing, yet its vacuum step lies 0.26 ± 0.05 V from that of the stack with no layer, for an unknown cause. So the zero of these shifts is unsure by about that much, and those from the blank were mostly more negative than the measured ones.", "threshold_shift_of_all_cells_V": {"mean": -1.656, "standard_error": 0.107, "cells": 99, "mean_from_the_stack_with_no_layer": -1.392}, "r2SCAN": {"vacuum_step_hafnia_less_silica_eV": 1.007, "slab_gap_eV": 2.808, "highest_filled_state_shares": {"Si": 0.0, "O": 0.8, "Hf": 0.04, "Cs": 0.01, "Hg": 0.15}, "lowest_empty_state_shares": {"Si": 0.03, "O": 0.41, "Hf": 0.03, "Cs": 0.03, "Hg": 0.51}, "threshold_shift_V": -2.274, "largest_force_left_eV_per_angstrom": 1.145, "dopants": {"Cs": {"effective_coordination_number": 4.47, "oxygen_bond_angstrom": 3.013, "share_of_its_oxygens_on_Si": 0.2, "share_of_its_oxygens_on_Hf": 0.73}, "Hg": {"effective_coordination_number": 1.92, "oxygen_bond_angstrom": 2.079, "share_of_its_oxygens_on_Si": 0.14, "share_of_its_oxygens_on_Hf": 0.71}}, "Si_O_Si_bridges": 47, "oxygens_on_one_Si": 2, "O_O_bonds": 1}, "structure_from_the_learned_potentials": {"cell_angstrom": [10.5, 10.5, 30.0], "elements": "Si O Si O O O O O O Si O O Si O O O Si O O O Si O O O Si O O O O O Si O Si Si Si Si Si Si O O O O O Si Si O O O Si O O Si O Si Si O O Si O Si O O O O Si O O O O O Si O O O O Hf O O O O Hf O O Hf O Hf Hf O O O O O Hf O Hf O Hf O Hf Hf Hf O Hf O Hf O Hf O Hf O O Hf O O Hf O Hf O O O O O O Hf Hf Hf Hf O O O O Hf O O O O O O O O O Hf O O O O Cs Hg O Hg Cs O Hg O Hg Cs Cs O", "tags": "11010110011110111000000011111010111100011100100100101001100110111001000112222112122212121111211211121212221122211211221112111221122222221111221211111111111111", "positions_angstrom": [[8.617, 5.43, 11.175], [9.089, 1.385, 12.73], [9.562, 9.841, 6.636], [0.359, 8.789, 12.358], [8.583, 8.67, 6.028], [9.617, 4.247, 10.766], [0.575, 3.236, 12.618], [3.155, 3.699, 8.192], [9.185, 4.072, 5.932], [2.561, 6.352, 10.911], [1.697, 10.043, 10.338], [1.104, 0.805, 12.638], [7.835, 7.72, 9.749], [2.905, 9.26, 7.924], [4.052, 8.948, 10.403], [5.923, 3.384, 10.194], [2.647, 8.97, 9.532], [1.441, 1.63, 7.627], [7.373, 2.01, 6.111], [2.531, 6.176, 7.641], [7.741, 3.559, 6.563], [5.068, 5.57, 7.921], [2.299, 7.861, 5.701], [6.284, 1.317, 8.383], [0.058, 1.849, 13.345], [1.318, 3.052, 9.966], [9.137, 8.501, 10.382], [4.716, 4.255, 12.466], [6.867, 0.108, 11.888], [8.574, 0.166, 7.653], [6.8, 9.026, 12.12], [7.752, 3.458, 8.218], [3.982, 8.555, 12.002], [6.958, 2.523, 9.281], [6.077, 3.848, 11.778], [7.737, 1.477, 11.888], [7.122, 0.737, 7.126], [2.515, 6.272, 6.024], [0.587, 4.054, 7.647], [0.124, 1.873, 14.899], [6.71, 2.538, 12.564], [3.631, 5.546, 10.034], [2.121, 0.061, 5.723], [1.067, 1.28, 6.058], [9.46, 8.12, 11.952], [4.037, 5.784, 5.547], [10.129, 0.573, 5.724], [1.956, 7.535, 9.953], [3.575, 5.255, 8.476], [0.416, 9.106, 7.148], [7.277, 4.951, 11.918], [7.108, 8.424, 6.727], [9.425, 6.508, 12.104], [5.492, 5.781, 6.361], [1.964, 9.177, 6.598], [6.658, 8.127, 10.784], [5.363, 8.736, 12.844], [1.657, 3.068, 8.363], [7.347, 8.009, 8.287], [0.65, 3.925, 11.17], [8.162, 6.148, 9.799], [6.373, 9.893, 6.568], [3.384, 7.043, 12.142], [1.44, 5.331, 11.405], [1.458, 9.932, 11.958], [0.985, 2.749, 5.349], [1.237, 5.369, 5.476], [8.009, 1.866, 10.34], [6.233, 7.219, 6.095], [6.572, 4.59, 6.035], [0.334, 4.105, 6.046], [8.198, 8.652, 12.872], [9.237, 6.746, 19.018], [2.374, 8.171, 22.83], [0.612, 3.238, 24.646], [4.123, 7.058, 23.117], [5.869, 5.651, 22.631], [0.569, 1.548, 21.052], [4.126, 1.487, 20.944], [7.628, 0.431, 24.582], [5.922, 0.18, 20.483], [4.119, 3.242, 24.644], [0.618, 0.429, 24.588], [4.117, 1.807, 23.119], [7.544, 4.356, 20.599], [0.623, 7.055, 23.124], [9.352, 5.367, 20.496], [7.615, 3.241, 24.641], [4.033, 4.189, 20.658], [2.342, 8.903, 19.031], [0.598, 9.55, 20.776], [7.69, 2.928, 17.084], [9.366, 4.39, 24.219], [0.65, 4.293, 20.84], [5.682, 5.41, 20.357], [2.362, 0.394, 22.634], [9.387, 0.177, 20.489], [3.861, 6.051, 18.725], [7.587, 2.862, 19.168], [2.365, 4.39, 24.219], [2.427, 10.483, 20.518], [5.867, 2.922, 22.824], [0.501, 7.966, 19.38], [4.116, 5.682, 24.585], [0.613, 1.804, 23.117], [4.13, 8.49, 24.645], [7.693, 8.073, 19.494], [0.588, 6.845, 21.034], [5.868, 4.392, 24.213], [7.623, 8.49, 24.643], [5.874, 8.174, 22.822], [4.338, 8.085, 19.017], [1.378, 6.352, 18.672], [9.366, 5.65, 22.638], [2.375, 5.45, 20.248], [5.905, 1.506, 18.994], [9.376, 9.643, 24.214], [9.377, 8.172, 22.83], [2.241, 3.824, 18.887], [2.271, 1.316, 19.048], [7.683, 9.562, 20.88], [0.628, 8.487, 24.651], [7.135, 6.418, 15.35], [4.097, 2.699, 19.15], [0.603, 2.78, 19.497], [7.619, 1.806, 23.113], [5.876, 9.64, 24.214], [7.652, 6.83, 21.064], [9.363, 9.241, 18.875], [5.871, 0.398, 22.631], [7.614, 5.683, 24.591], [7.623, 7.058, 23.118], [4.12, 0.431, 24.587], [2.364, 2.918, 22.834], [9.372, 0.397, 22.627], [2.36, 5.646, 22.635], [3.957, 2.704, 17.052], [9.435, 1.483, 18.954], [4.093, 6.84, 20.946], [4.223, 9.5, 20.578], [0.617, 5.679, 24.596], [2.375, 9.64, 24.219], [7.659, 1.597, 20.932], [9.366, 2.925, 22.825], [9.471, 3.962, 18.981], [5.796, 3.994, 18.857], [4.372, 1.708, 14.337], [3.965, 4.85, 16.99], [2.88, 9.534, 12.676], [5.673, 7.502, 16.18], [0.344, 4.676, 16.327], [6.101, 9.289, 18.912], [7.294, 4.681, 16.326], [4.194, 8.507, 17.001], [4.394, 5.288, 14.368], [8.317, 0.297, 16.38], [1.959, 10.45, 16.522], [6.177, 6.817, 18.924]]}, "structure_after_r2SCAN": {"cell_angstrom": [10.5, 10.5, 30.0], "elements": "Si O Si O O O O O O Si O O Si O O O Si O O O Si O O O Si O O O O O Si O Si Si Si Si Si Si O O O O O Si Si O O O Si O O Si O Si Si O O Si O Si O O O O Si O O O O O Si O O O O Hf O O O O Hf O O Hf O Hf Hf O O O O O Hf O Hf O Hf O Hf Hf Hf O Hf O Hf O Hf O Hf O O Hf O O Hf O Hf O O O O O O Hf Hf Hf Hf O O O O Hf O O O O O O O O O Hf O O O O Cs Hg O Hg Cs O Hg O Hg Cs Cs O", "tags": "11010110011110111000000011111010111100011100100100101001100110111001000112222112122212121111211211121212221122211211221112111221122222221111221211111111111111", "positions_angstrom": [[8.547, 5.385, 11.167], [9.041, 1.317, 12.652], [9.562, 9.841, 6.636], [0.327, 8.736, 12.353], [8.583, 8.67, 6.028], [9.562, 4.214, 10.755], [0.541, 3.186, 12.564], [3.155, 3.699, 8.192], [9.185, 4.072, 5.932], [2.497, 6.359, 10.878], [1.659, 10.048, 10.372], [1.016, 0.733, 12.756], [7.805, 7.68, 9.747], [2.905, 9.26, 7.924], [4.008, 8.943, 10.419], [5.902, 3.37, 10.161], [2.612, 8.986, 9.542], [1.441, 1.63, 7.627], [7.373, 2.01, 6.111], [2.531, 6.176, 7.641], [7.741, 3.559, 6.563], [5.068, 5.57, 7.921], [2.299, 7.861, 5.701], [6.284, 1.317, 8.383], [-0.041, 1.85, 13.321], [1.293, 3.036, 9.949], [9.102, 8.464, 10.378], [4.582, 4.172, 12.321], [6.816, 0.062, 11.854], [8.574, 0.166, 7.653], [6.753, 8.985, 12.101], [7.752, 3.458, 8.218], [3.929, 8.53, 12.015], [6.948, 2.524, 9.273], [5.996, 3.808, 11.762], [7.67, 1.442, 11.851], [7.122, 0.737, 7.126], [2.515, 6.272, 6.024], [0.587, 4.054, 7.647], [-0.15, 1.981, 14.864], [6.658, 2.503, 12.536], [3.599, 5.571, 10.023], [2.121, 0.061, 5.723], [1.067, 1.28, 6.058], [9.42, 8.084, 11.944], [4.037, 5.784, 5.547], [10.129, 0.573, 5.724], [1.904, 7.547, 9.918], [3.575, 5.255, 8.476], [0.416, 9.106, 7.148], [7.205, 4.912, 11.898], [7.108, 8.424, 6.727], [9.35, 6.471, 12.105], [5.492, 5.781, 6.361], [1.964, 9.177, 6.598], [6.62, 8.073, 10.775], [5.326, 8.684, 12.833], [1.657, 3.068, 8.363], [7.347, 8.009, 8.287], [0.602, 3.908, 11.137], [8.13, 6.111, 9.781], [6.373, 9.893, 6.568], [3.288, 7.036, 12.129], [1.372, 5.327, 11.35], [1.418, 9.913, 11.998], [0.985, 2.749, 5.349], [1.237, 5.369, 5.476], [7.984, 1.833, 10.314], [6.233, 7.219, 6.095], [6.572, 4.59, 6.035], [0.334, 4.105, 6.046], [8.157, 8.628, 12.864], [8.686, 6.373, 18.601], [1.74, 7.772, 22.422], [-0.022, 2.839, 24.238], [3.489, 6.658, 22.709], [5.235, 5.252, 22.224], [-0.073, 1.16, 20.618], [3.472, 1.104, 20.533], [6.994, 0.032, 24.174], [5.28, -0.222, 20.106], [3.485, 2.843, 24.236], [-0.016, 0.03, 24.18], [3.483, 1.408, 22.711], [6.991, 3.904, 20.237], [-0.011, 6.656, 22.716], [8.736, 4.958, 20.088], [6.981, 2.841, 24.234], [3.406, 3.864, 20.24], [1.65, 8.583, 18.645], [-0.075, 9.152, 20.413], [6.941, 2.343, 16.68], [8.732, 3.991, 23.811], [0.028, 3.885, 20.415], [5.181, 4.979, 20.055], [1.728, -0.005, 22.226], [8.717, -0.192, 20.115], [2.384, 5.981, 18.09], [6.976, 2.426, 18.773], [1.731, 3.99, 23.811], [1.76, 10.166, 20.135], [5.233, 2.523, 22.416], [-0.15, 7.704, 19.035], [3.482, 5.282, 24.177], [-0.021, 1.405, 22.709], [3.496, 8.091, 24.238], [7.01, 7.678, 19.071], [0.03, 6.424, 20.562], [5.234, 3.992, 23.805], [6.989, 8.091, 24.235], [5.24, 7.775, 22.414], [3.647, 7.762, 18.703], [0.922, 6.066, 18.05], [8.732, 5.251, 22.23], [1.765, 5.013, 20.009], [5.276, 1.104, 18.628], [8.742, 9.244, 23.807], [8.743, 7.773, 22.422], [1.618, 3.538, 18.44], [1.589, 0.986, 18.659], [7.046, 9.11, 20.469], [-0.006, 8.088, 24.243], [6.192, 5.804, 14.958], [3.536, 2.311, 18.764], [-0.018, 2.399, 19.043], [6.985, 1.407, 22.705], [5.242, 9.24, 23.806], [6.994, 6.391, 20.601], [8.702, 8.868, 18.486], [5.237, -0.002, 22.224], [6.98, 5.284, 24.183], [6.989, 6.658, 22.71], [3.486, 0.032, 24.179], [1.73, 2.519, 22.426], [8.738, -0.002, 22.219], [1.726, 5.247, 22.228], [3.376, 2.152, 16.791], [8.815, 1.114, 18.55], [3.412, 6.42, 20.459], [3.549, 9.135, 20.19], [-0.017, 5.28, 24.188], [1.741, 9.241, 23.811], [7.038, 1.164, 20.512], [8.732, 2.526, 22.417], [8.846, 3.608, 18.514], [5.212, 3.62, 18.521], [4.801, 1.159, 14.782], [2.687, 4.174, 16.4], [2.844, 9.521, 12.7], [4.871, 7.027, 15.823], [-0.766, 4.791, 15.859], [5.449, 8.881, 18.543], [6.432, 4.101, 15.969], [3.561, 8.202, 16.681], [3.605, 4.804, 14.017], [8.385, 0.02, 15.932], [1.676, 10.259, 16.089], [5.333, 6.384, 18.577]]}, "run_times": ["melt and quench of 2 cells with the learned potential PET-MAD, 64 runs (158 atoms): 2,548 to 8,130 s each on 4 vCPUs (AMD EPYC, Intel Xeon).", "r²SCAN relaxation, 119 runs (158 atoms): 164 to 1,508 s each on 16 vCPUs (AMD EPYC, Intel Xeon).", "HSE06 single point, 3 runs (158 atoms): 474 to 675 s each on 16 vCPUs (AMD EPYC)."]}